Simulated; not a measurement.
{"series": "Loss of Cl from MCl3I as a radical, in the gas", "what_changes": "the central atom, M", "about": "These values are gathered from the members' own records, and the series may have further members that aren't given here. A pair of members is compared in the methods that have both. The methods disagree on it if two put it in opposite orders, each by more than any stated margin, and it's otherwise too close to tell if one is within that margin. Signs are counted likewise. A percentage is null where the mean size is within the margin. Agreement between methods doesn't show that they're right.", "quantities": [{"quantity": "the reaction's enthalpy at 298 K, in kJ/mol", "methods_and_checks": [{"for": ["TiCl3I", "ZrCl3I", "HfCl3I"], "about": "Single points, in Gaussian bases, on PBE0-D3(BJ) structures, with shared vibrational and spin–orbit terms. CCSD(T) is in a triple-zeta basis, with MP2's correction to quadruple zeta. A member may never have been made. The check that follows covers only the members that are marked as within it. On 30 measured transition metals' bond enthalpies (nearly all to F, Cl or methyl, and none of them to Zr or Hf), ωB97M-V is off by a mean of 18 kJ/mol (4.8%), and passes the marks that were set beforehand."}, {"for": ["SiCl3I", "GeCl3I", "SnCl3I"], "about": "Single points, in Gaussian bases, on PBE0-D3(BJ) structures, with shared vibrational and spin–orbit terms. CCSD(T) is in a triple-zeta basis, with MP2's correction to quadruple zeta. A member may never have been made. The check that follows covers only the members that are marked as within it. On 36 measured main-group bond enthalpies (nearly all to H, halogens or alkyls, and none of them to Ga or In), ωB97M-V is off by a mean of 10 kJ/mol (3.1%), and passes the marks that were set beforehand."}], "members": [{"member": "TiCl3I", "note": "It's within the check. ωB97M-V's reaction energy is 27 kJ/mol below CCSD(T)'s 384 (both electronic), so the main value is unsure.", "ωB97M-V": 350.7, "PBE0-D3(BJ)": 369.7, "r²SCAN-D4": 404.9, "ωB97M(2)": 382.8, "CCSD(T)": 378.0}, {"member": "ZrCl3I", "ωB97M-V": 470.8, "PBE0-D3(BJ)": 472.5, "r²SCAN-D4": 480.2, "ωB97M(2)": 472.4, "CCSD(T)": 469.0}, {"member": "HfCl3I", "ωB97M-V": 502.3, "PBE0-D3(BJ)": 499.8, "r²SCAN-D4": 505.1, "ωB97M(2)": 503.0, "CCSD(T)": 501.2}, {"member": "SiCl3I", "note": "It's within the check.", "ωB97M-V": 448.1, "PBE0-D3(BJ)": 430.1, "r²SCAN-D4": 427.6, "ωB97M(2)": 445.0, "CCSD(T)": 438.4}, {"member": "GeCl3I", "note": "It's within the check.", "ωB97M-V": 356.0, "PBE0-D3(BJ)": 350.6, "r²SCAN-D4": 346.7, "ωB97M(2)": 363.7, "CCSD(T)": 359.0}, {"member": "SnCl3I", "note": "It's within the check.", "ωB97M-V": 342.6, "PBE0-D3(BJ)": 334.2, "r²SCAN-D4": 332.2, "ωB97M(2)": 346.2, "CCSD(T)": 338.8}], "agreement": {"margin": 4.0, "all methods": {"on_each_member's_sign": {"agree": 6, "disagree": 0}, "on_each_pair's_order": {"agree": 14, "disagree": 1}}, "PBE0-D3(BJ) against ωB97M-V": {"on_each_member's_sign": {"agree": 6, "disagree": 0}, "on_each_pair's_order": {"agree": 14, "disagree": 1}, "mean_difference": -2.27, "mean_absolute_difference_as_percent_of_the_mean_size": 2.2, "mean_absolute_difference_in_changes_between_members_as_percent_of_their_mean_size": 17.4}, "r²SCAN-D4 against ωB97M-V": {"on_each_member's_sign": {"agree": 6, "disagree": 0}, "on_each_pair's_order": {"agree": 14, "disagree": 1}, "mean_difference": 4.37, "mean_absolute_difference_as_percent_of_the_mean_size": 4.3, "mean_absolute_difference_in_changes_between_members_as_percent_of_their_mean_size": 35.6}, "ωB97M(2) against ωB97M-V": {"on_each_member's_sign": {"agree": 6, "disagree": 0}, "on_each_pair's_order": {"agree": 14, "disagree": 1}, "mean_difference": 7.1, "mean_absolute_difference_as_percent_of_the_mean_size": 2.0, "mean_absolute_difference_in_changes_between_members_as_percent_of_their_mean_size": 15.9}, "CCSD(T) against ωB97M-V": {"on_each_member's_sign": {"agree": 6, "disagree": 0}, "on_each_pair's_order": {"agree": 14, "disagree": 1}, "mean_difference": 2.32, "mean_absolute_difference_as_percent_of_the_mean_size": 1.9, "mean_absolute_difference_in_changes_between_members_as_percent_of_their_mean_size": 16.5}}}, {"quantity": "the length of the bond that breaks, in Å", "methods_and_checks": ["Relaxed in PBE0-D3(BJ), in the DFT code. On 33 measured gas-phase bond lengths, PBE0-D3(BJ) is off by a mean of 0.009 Å (0.5%), and passes the marks that were set beforehand."], "members": [{"member": "TiCl3I", "PBE0-D3(BJ)": 2.163}, {"member": "ZrCl3I", "PBE0-D3(BJ)": 2.313}, {"member": "HfCl3I", "PBE0-D3(BJ)": 2.3}, {"member": "SiCl3I", "PBE0-D3(BJ)": 2.028}, {"member": "GeCl3I", "PBE0-D3(BJ)": 2.122}, {"member": "SnCl3I", "PBE0-D3(BJ)": 2.299}]}]}